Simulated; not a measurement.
{"molecule": "TiF4(py)", "what": "How tetrafluoro(pyridine)titanium ionises, takes up an electron and breaks into ions, in the gas", "formula": "C5H5F4NTi", "ligands": {"py": "pyridine"}, "about": "Each species is calculated as one molecule in vacuum, in its lowest form found. Molecules are chosen to fill series, and some have never been made.", "series": ["The ions of MF4(py), in the gas", "The ions of TiF4L (L neutral), in the gas", "Ions by the loss of F from MF4(py), in the gas", "Ions by the loss of F from TiF4L (L neutral), in the gas", "Ions by the loss of py from MF4(py), in the gas", "Ions by the loss of L from TiF4L (L neutral), in the gas"], "method": {"program": "PySCF 2.15.1, with density fitting. Our own code converges most of its orbitals, by direct minimisation, moves the atoms, and does some of its sums in a faster order.", "structures": "Relaxed in ωB97X-D3(BJ) and def2-TZVP (def2-SVP on C and H past 12 atoms), with core potentials beyond Kr, and with diffuse s and p functions for an anion. Differences of its forces gave the harmonic vibrations. Hirshfeld's charges and spins rest on spherical, spin-restricted Hartree–Fock atoms in their ground configurations, with fractional fillings.", "search": "A neutral's shapes, conformers and spins were searched with the learned potential OrbMol-v2, and then with DFT. Each ion was relaxed in its likely spins, first in def2-SVP, from the neutral's structure, from forms that the potential proposed and, with up to 8 atoms, from stretched and bent ones. It's the lowest form that any start reached, even if its bonds changed. Other isomers weren't searched for, and may lie lower. For TiF4(py)⁺ and TiF4(py)⁻, a low form with other bonds that the search had passed over was then tried in ωB97M-V. Whatever its spin, such a further form is given only if, with the shared terms, it's over 0.05 eV below the first in ωB97M-V, and below it in another functional too.", "energies": "Differences of single points on those structures, with all electrons and scalar relativity (X2C), in x2c-TZVPPall with diffuse s, p and d functions (on H, x2c-TZVPall with a diffuse s). Each electronic state is the lowest found in ωB97X-D3(BJ), and the other methods start from it. Open shells are unrestricted, and so is a singlet where that was found to lower it. The main method is ωB97M-V, whose VV10 term is added after convergence, and B2GP-PLYP is a double hybrid. Each species has the spin that is lowest in ωB97M-V, unless all three other functionals put another lower. PBE0, and r²SCAN more so, tend to spread a hole or an extra electron too widely, which makes such ions too stable. An anion counts only if it holds its electron, in ωB97M-V and at its own structure, since the energy of one that doesn't depends on the basis.", "shared_terms": "Every method's value includes the same spin–orbit shift, from two-component X2C with Boettger's screening, in a split-valence basis, with 30% exact and 70% non-collinear Slater exchange, whose spin part is scaled where a transition metal's spin would otherwise change. In tests that scaling itself lowered a state by up to 0.14 eV (2% of an ionisation energy), and which states had it isn't recorded. The shift can also miss much of a degenerate level's lowering, which matters most in small radicals of heavy metals. Adiabatic values and thresholds are for 0 K, with the same unscaled zero-point energies. Vertical ones have none. An affinity is positive where the anion lies below the neutral.", "neutrals_whose_search_was_refined_in_PBE0-D3(BJ)_in_dft": ["TiF4(py)", "TiF4", "pyridine"]}, "checks_against_measurements": ["On 24 measured vertical ionisation energies of transition metals' compounds (d⁰ and d¹⁰ halides and oxides, metallocenes and two carbonyls), ωB97M-V is off by a mean of 0.22 eV (2.3%), which passes the limit of 5% that was set beforehand, as do its trends. It had no case like this one, so this counts as unchecked.", "On 23 measured adiabatic ionisation energies of transition metals' compounds (small oxides, carbonyls, Cp compounds and three monofluorides), ωB97M-V is off by a mean of 0.22 eV (2.9%), which passes the limit of 5% that was set beforehand, as do its trends. It had no case like this one, so this counts as unchecked.", "On 36 measured adiabatic electron affinities of transition metals' compounds (mostly oxides and carbonyls, with only two halides), ωB97M-V is off by a mean of 0.20 eV (9.8%), which passes the limit of 12% that was set beforehand, as do its trends. It had no case like this one, so this counts as unchecked.", "On 14 measured vertical detachment energies (two thirds of them of metal halides' closed-shell anions), ωB97M-V is off by a mean of 0.13 eV (2.7%), but that is too few to judge. It gave no value for 1 more. Its mean signed error is -2.0%, and its largest is 0.22 eV. Its differences between related molecules are 17% off, and 5 of the 5 that are clearly not zero have the right sign. The other methods' mean errors are PBE0-D3(BJ) 11.1% on 14, r²SCAN-D4 15.0% on 14, B2GP-PLYP-D3(BJ) 5.4% on 14, CCSD(T) 1.2% on 14.", "On 16 measured thresholds of dissociative ionisation (of halomethanes, three hydrides and three carbonyls), ωB97M-V is off by a mean of 0.25 eV (2.1%), which passes the limit of 3% that was set beforehand, as do its trends. It had no case like this one, so this counts as unchecked.", "Vertical affinities and the other thresholds have no check of their own."], "check_of_the_search": "120 of these molecules, of up to 25 atoms, were drawn at random and calculated again from other starts, with twice the search. Of 63 main-group ones, 59 kept their ionisation energies and adiabatic affinity within 0.05 eV (about 0.5% of an ionisation energy), and in 1 a value changed by over 0.2 eV or only one search found the ion. Of 57 with a transition metal, 54 kept their ionisation energies and adiabatic affinity within 0.05 eV (about 0.5% of an ionisation energy), and in none a value changed by over 0.2 eV or only one search found the ion.", "check_in_a_second_code": "Psi4 1.11 repeated ωB97M-V's single points for 56 small molecules drawn at random, from its own first guess and with no search for the electronic state. Of 99 adiabatic ionisation energies and affinities, 88 agree within 0.02 eV (about 0.2% of an ionisation energy, or 1% of an affinity), and 9 differ by over 0.1 eV. In 8 of those Psi4's total energies are the higher, as they would be if it stopped in a higher state. The median difference is 0.3 meV. ", "doubts": ["For 53 smaller compounds of Ti(IV), ωB97M-V's adiabatic affinities were a median 0.24 eV (14%) above CCSD(T)'s, its covalent bond energies 0.31 eV (8%) below, and its thresholds of attachment 0.37 eV (15%) below. The double hybrid's medians were within about 0.1 eV.", "Some of these results are doubtful; see the notes after them."], "ionisation": {"vertical_ionisation_energy": {"eV": {"ωB97M-V": 10.49, "PBE0-D3(BJ)": 10.47, "r²SCAN-D4": 10.4, "B2GP-PLYP-D3(BJ)": 10.58}, "agreement": "They agree on its sign, and span 0.18 eV (2% of ωB97M-V's).", "of_which_eV": {"spin–orbit": 0.0}}, "adiabatic_ionisation_energy": {"the_ion_is": "loosely held pieces", "eV": {"ωB97M-V": 9.78, "PBE0-D3(BJ)": 9.58, "r²SCAN-D4": 9.48, "B2GP-PLYP-D3(BJ)": 9.83}, "agreement": "They agree on its sign, and span 0.35 eV (4% of ωB97M-V's).", "of_which_eV": {"zero-point": -0.1, "spin–orbit": 0.0}}, "the_ion's_relaxation_from_the_neutral's_structure_in_ωB97M-V_eV": -0.61, "the_orbital_that_is_emptied_in_ωB97M-V": {"percent_on": {"C 2p": 98}, "rms_radius_Å": 1.7, "without_that_electron_it_is_a": "doublet"}, "notes": ["TiF4(py)⁺ has 1 stretched or broken Ti–N bond (3.67 Å). Without the long bond, its pieces are TiF4 (Hirshfeld charge +0.05) and C5H5N (Hirshfeld charge +0.95).", "A spectrum is unlikely to show the adiabatic value, since that form is so unlike the neutral, and a barrier may lie between them.", "In the search's def2-SVP, the lowest form with the neutral's bonds is a doublet 0.2 eV higher, which may not be a minimum."]}, "attachment": {"vertical_electron_affinity": {"eV": {"ωB97M-V": 0.46, "PBE0-D3(BJ)": 0.76, "r²SCAN-D4": 0.82, "B2GP-PLYP-D3(BJ)": 0.18}, "agreement": "They agree on its sign, and span 0.64 eV (139% of ωB97M-V's).", "of_which_eV": {"spin–orbit": 0.0}}, "adiabatic_electron_affinity": {"the_ion_is": "loosely held pieces", "eV": {"ωB97M-V": 1.31, "PBE0-D3(BJ)": 1.16, "r²SCAN-D4": 0.7, "B2GP-PLYP-D3(BJ)": 1.14}, "agreement": "They agree on its sign, and span 0.61 eV (47% of ωB97M-V's).", "of_which_eV": {"zero-point": 0.11, "spin–orbit": 0.0}}, "anion's_vertical_detachment_energy": {"the_ion_is": "loosely held pieces", "eV": {"ωB97M-V": 3.17, "PBE0-D3(BJ)": 3.01, "r²SCAN-D4": 2.46, "B2GP-PLYP-D3(BJ)": 2.99}, "agreement": "They agree on its sign, and span 0.71 eV (22% of ωB97M-V's).", "of_which_eV": {"spin–orbit": 0.0}}, "the_ion's_relaxation_from_the_neutral's_structure_in_ωB97M-V_eV": -0.75, "the_extra_electron's_orbital_in_the_relaxed_anion_in_ωB97M-V": {"percent_on": {"Ti 3d": 73, "F 2p": 14, "beyond the free atoms' filled and partly filled shells": 10}, "rms_radius_Å": 1.1, "without_that_electron_it_is_a": "singlet"}, "notes": ["TiF4(py)⁻ has 1 stretched or broken Ti–N bond (6.79 Å). Without the long bond, its pieces are TiF4 (Hirshfeld charge -0.88) and C5H5N (Hirshfeld charge -0.12).", "A spectrum is unlikely to show the adiabatic value, since that form is so unlike the neutral, and a barrier may lie between them.", "In ωB97M-V a doublet form of TiF4(py)⁻ with the neutral's bonds lies 0.09 eV higher at 0 K, and gives an affinity of 1.23 eV."]}, "breaking": {"a_threshold_is": "The least energy that an electron has to bring, for two parts at rest in their lowest forms. An ion can appear later than that, since no barrier or rate of breaking is calculated, and attachment happens only at the molecule's resonances, which aren't calculated either. A negative threshold means that the step gives out energy. To break a bond into neutrals or an ion pair, an electron usually has to excite the molecule first, which can take several eV more than the energy given. Only the breaks that are listed were calculated, and another, such as one within a ligand or the loss of H2 or HX, may need less.", "breaks": [{"parts": [{"species": "TiF3(py)", "name": "trifluoro(pyridine)titanium", "spins": {"TiF3(py)": "doublet", "TiF3(py)⁺": "singlet", "TiF3(py)⁻": "triplet"}, "in_ωB97M-V_eV": {"adiabatic ionisation energy": 6.74, "adiabatic electron affinity": 1.01}}, {"species": "F", "name": "fluorine atom", "spins": {"F": "doublet", "F⁺": "triplet", "F⁻": "singlet"}, "in_ωB97M-V_eV": {"adiabatic ionisation energy": 17.43, "adiabatic electron affinity": 3.34}}], "thresholds": [{"bond dissociation energy at 0 K": "TiF4(py) → TiF3(py) + F", "eV": {"ωB97M-V": 5.21, "PBE0-D3(BJ)": 5.19, "r²SCAN-D4": 5.62, "B2GP-PLYP-D3(BJ)": 5.35}, "agreement": "They agree on its sign, and span 0.43 eV (8% of ωB97M-V's).", "of_which_eV": {"zero-point": -0.11, "spin–orbit": 0.0}}, {"dissociative ionisation": "e⁻ + TiF4(py) → TiF3(py)⁺ + F + 2 e⁻", "eV": {"ωB97M-V": 11.94, "PBE0-D3(BJ)": 11.78, "r²SCAN-D4": 11.95, "B2GP-PLYP-D3(BJ)": 11.89}, "agreement": "They agree on its sign, and span 0.17 eV (1% of ωB97M-V's).", "of_which_eV": {"zero-point": -0.06, "spin–orbit": 0.0}, "dissociation_energy_of_TiF4(py)⁺_into_these_in_ωB97M-V_eV": 2.16}, {"dissociative ionisation": "e⁻ + TiF4(py) → TiF3(py) + F⁺ + 2 e⁻", "eV": {"ωB97M-V": 22.64, "PBE0-D3(BJ)": 22.62, "r²SCAN-D4": 23.15, "B2GP-PLYP-D3(BJ)": 22.72}, "agreement": "They agree on its sign, and span 0.53 eV (2% of ωB97M-V's).", "of_which_eV": {"zero-point": -0.11, "spin–orbit": 0.0}, "dissociation_energy_of_TiF4(py)⁺_into_these_in_ωB97M-V_eV": 12.85}, {"dissociative attachment": "e⁻ + TiF4(py) → TiF3(py)⁻ + F", "eV": {"ωB97M-V": 4.2, "PBE0-D3(BJ)": 4.11, "r²SCAN-D4": 4.62, "B2GP-PLYP-D3(BJ)": 4.42}, "agreement": "They agree on its sign, and span 0.51 eV (12% of ωB97M-V's).", "of_which_eV": {"zero-point": -0.23, "spin–orbit": 0.0}, "dissociation_energy_of_TiF4(py)⁻_into_these_in_ωB97M-V_eV": 5.51}, {"dissociative attachment": "e⁻ + TiF4(py) → TiF3(py) + F⁻", "eV": {"ωB97M-V": 1.87, "PBE0-D3(BJ)": 1.97, "r²SCAN-D4": 2.34, "B2GP-PLYP-D3(BJ)": 1.99}, "agreement": "They agree on its sign, and span 0.47 eV (25% of ωB97M-V's).", "of_which_eV": {"zero-point": -0.11, "spin–orbit": 0.0}, "dissociation_energy_of_TiF4(py)⁻_into_these_in_ωB97M-V_eV": 3.19}, {"ion pair": "e⁻ + TiF4(py) → TiF3(py)⁺ + F⁻ + e⁻", "eV": {"ωB97M-V": 8.61, "PBE0-D3(BJ)": 8.56, "r²SCAN-D4": 8.67, "B2GP-PLYP-D3(BJ)": 8.54}, "agreement": "They agree on its sign, and span 0.13 eV (2% of ωB97M-V's).", "of_which_eV": {"zero-point": -0.06, "spin–orbit": 0.0}}]}, {"parts": [{"species": "TiF4", "name": "titanium tetrafluoride", "spins": {"TiF4": "singlet", "TiF4⁺": "doublet", "TiF4⁻": "doublet"}, "in_ωB97M-V_eV": {"adiabatic ionisation energy": 14.38, "adiabatic electron affinity": 1.76}}, {"species": "pyridine", "name": "pyridine", "spins": {"pyridine": "singlet", "pyridine⁺": "doublet"}, "in_ωB97M-V_eV": {"adiabatic ionisation energy": 9.12}, "notes": ["No form of pyridine⁻ was found that holds its electron and lies less than 1 eV above pyridine, in ωB97X-D3(BJ) and without zero-point energy."]}], "thresholds": [{"bond dissociation energy at 0 K": "TiF4(py) → TiF4 + pyridine", "eV": {"ωB97M-V": 0.84, "PBE0-D3(BJ)": 0.82, "r²SCAN-D4": 0.86, "B2GP-PLYP-D3(BJ)": 0.9}, "agreement": "They agree on its sign, and span 0.08 eV (10% of ωB97M-V's).", "of_which_eV": {"zero-point": -0.07, "spin–orbit": 0.0}}, {"dissociative ionisation": "e⁻ + TiF4(py) → TiF4⁺ + pyridine + 2 e⁻", "eV": {"ωB97M-V": 15.22, "PBE0-D3(BJ)": 15.13, "r²SCAN-D4": 15.18, "B2GP-PLYP-D3(BJ)": 15.31}, "agreement": "They agree on its sign, and span 0.18 eV (1% of ωB97M-V's).", "of_which_eV": {"zero-point": -0.11, "spin–orbit": 0.0}, "dissociation_energy_of_TiF4(py)⁺_into_these_in_ωB97M-V_eV": 5.44}, {"dissociative ionisation": "e⁻ + TiF4(py) → TiF4 + pyridine⁺ + 2 e⁻", "eV": {"ωB97M-V": 9.96, "PBE0-D3(BJ)": 9.76, "r²SCAN-D4": 9.68, "B2GP-PLYP-D3(BJ)": 10.03}, "agreement": "They agree on its sign, and span 0.35 eV (4% of ωB97M-V's).", "of_which_eV": {"zero-point": -0.12, "spin–orbit": 0.0}, "dissociation_energy_of_TiF4(py)⁺_into_these_in_ωB97M-V_eV": 0.18}, {"dissociative attachment": "e⁻ + TiF4(py) → TiF4⁻ + pyridine", "eV": {"ωB97M-V": -0.92, "PBE0-D3(BJ)": -0.75, "r²SCAN-D4": -0.29, "B2GP-PLYP-D3(BJ)": -0.73}, "agreement": "They agree on its sign, and span 0.63 eV (68% of ωB97M-V's).", "of_which_eV": {"zero-point": -0.13, "spin–orbit": 0.0}, "dissociation_energy_of_TiF4(py)⁻_into_these_in_ωB97M-V_eV": 0.4}, {"ion pair": "e⁻ + TiF4(py) → TiF4⁻ + pyridine⁺ + e⁻", "eV": {"ωB97M-V": 8.2, "PBE0-D3(BJ)": 8.2, "r²SCAN-D4": 8.53, "B2GP-PLYP-D3(BJ)": 8.4}, "agreement": "They agree on its sign, and span 0.33 eV (4% of ωB97M-V's).", "of_which_eV": {"zero-point": -0.18, "spin–orbit": 0.0}}]}], "notes": ["In ωB97M-V the lowest dissociative ionisation here is e⁻ + TiF4(py) → TiF4 + pyridine⁺ + 2 e⁻, at 9.96 eV. It's the lowest in the other methods too.", "In ωB97M-V the lowest dissociative attachment here is e⁻ + TiF4(py) → TiF4⁻ + pyridine, at -0.92 eV. It's the lowest in the other methods too."]}, "structures": [{"species": "TiF4(py)", "spin": "singlet", "in_ωB97X-D3(BJ)": {"parts": [{"part": "Ti", "count": 1, "Hirshfeld_charge_e": 0.69}, {"part": "F", "count": 3, "distances_Å": {"Ti–F": 1.764}, "Hirshfeld_charge_e": -0.24}, {"part": "F", "count": 1, "distances_Å": {"Ti–F": 1.775}, "Hirshfeld_charge_e": -0.24}, {"part": "py", "count": 1, "distances_Å": {"Ti–N": 2.301}, "Hirshfeld_charge_e": 0.27}], "angles_degrees": {"F–Ti–F": [97, 98, 99, 116, 118, 121], "F–Ti–N": [82, 83, 179]}, "zero_point_energy_eV": 2.768, "atoms_Å": "Ti 0.000 0.000 0.000; F -0.836 -1.228 0.951; F -1.011 1.320 -0.609; F 0.163 -0.897 -1.512; F 1.731 0.247 0.301; C -1.353 1.756 2.264; C -1.571 2.421 3.465; C -0.518 2.518 4.376; C 0.710 1.946 4.047; C 0.839 1.299 2.822; N -0.173 1.206 1.952; H -2.142 1.660 1.514; H -2.550 2.856 3.677; H -0.654 3.035 5.330; H 1.563 1.999 4.726; H 1.780 0.839 2.512"}}, {"species": "TiF4(py)⁺", "spin": "doublet", "⟨S²⟩_in_ωB97M-V": 0.76, "starts_relaxed": {"by the learned potential": 24, "by DFT": 3}, "in_ωB97X-D3(BJ)": {"parts": [{"part": "Ti", "count": 1, "Hirshfeld_charge_e": 0.86, "Hirshfeld_spin": 0.01}, {"part": "F", "count": 2, "distances_Å": {"Ti–F": 1.763}, "Hirshfeld_charge_e": -0.22, "Hirshfeld_spin": 0.01}, {"part": "F", "count": 2, "distances_Å": {"Ti–F": 1.728}, "Hirshfeld_charge_e": -0.18, "Hirshfeld_spin": 0.0}, {"part": "py", "count": 1, "distances_Å": {"Ti–N": 3.671}, "Hirshfeld_charge_e": 0.95, "Hirshfeld_spin": 0.98}], "angles_degrees": {"F–Ti–F": [102, 110, 111, 112], "F–Ti–N": [48, 55, 124]}, "zero_point_energy_eV": 2.669, "atoms_Å": "Ti 0.000 0.000 0.000; F 0.870 0.878 1.257; F 0.181 -1.704 0.222; F 0.525 0.509 -1.565; F -1.668 0.490 0.279; C -2.427 2.454 2.549; C -2.962 3.288 3.539; C -2.099 3.854 4.483; C -0.725 3.598 4.450; C -0.217 2.762 3.446; N -1.129 2.300 2.629; H -2.984 1.947 1.754; H -4.039 3.472 3.546; H -2.506 4.506 5.261; H -0.032 4.027 5.178; H 0.831 2.481 3.303"}}, {"species": "TiF4(py)⁻", "spin": "doublet", "⟨S²⟩_in_ωB97M-V": 0.75, "starts_relaxed": {"by the learned potential": 24, "by DFT": 3}, "in_ωB97X-D3(BJ)": {"parts": [{"part": "Ti", "count": 1, "Hirshfeld_charge_e": 0.49, "Hirshfeld_spin": 0.91}, {"part": "F", "count": 2, "distances_Å": {"Ti–F": 1.872}, "Hirshfeld_charge_e": -0.33, "Hirshfeld_spin": 0.02}, {"part": "F", "count": 2, "distances_Å": {"Ti–F": 1.857}, "Hirshfeld_charge_e": -0.35, "Hirshfeld_spin": 0.02}, {"part": "py", "count": 1, "distances_Å": {"Ti–N": 6.79}, "Hirshfeld_charge_e": -0.12, "Hirshfeld_spin": 0.0}], "angles_degrees": {"F–Ti–F": [101, 104, 123], "F–Ti–N": [44, 57, 124, 132]}, "zero_point_energy_eV": 2.657, "atoms_Å": "Ti 0.000 0.000 0.000; F -1.820 0.414 0.144; F 0.651 -1.422 -1.001; F 0.385 -0.496 1.767; F 0.724 1.504 -0.815; C -4.452 0.464 3.667; C -3.250 0.265 2.985; C -2.132 -0.143 3.715; C -2.278 -0.330 5.091; C -3.527 -0.103 5.672; N -4.603 0.287 4.984; H -5.348 0.784 3.121; H -3.166 0.423 1.905; H -1.175 -0.309 3.206; H -1.434 -0.648 5.709; H -3.670 -0.242 6.751"}}], "notes_on_the_results": {"doubts": ["The methods disagree on the form of TiF4(py)⁻: another is lower in r²SCAN-D4, by up to 0.29 eV.", "The singlet of TiF3(py)⁻ lies too close to its triplet to be sure of its spin.", "In r²SCAN-D4 the vertical affinity is above the adiabatic one, by up to 0.23 eV in electronic energy, which a method's own lowest structures and states couldn't give. These are single points on ωB97X-D3(BJ)'s, so at least one of the two values is poor there."]}, "run_times": ["ωB97X-D3(BJ) relaxations of a neutral species, with its vibrations, and its single points in four functionals and with spin–orbit coupling, and its ions at that structure, its Hartree–Fock orbitals and its dipole in small fields, in PySCF, 2 runs (15 to 16 atoms): 1,971 to 2,288 s each on 8 vCPUs (AMD EPYC).", "search over the ions' shapes, conformers and spins, with the learned potential OrbMol-v2, 4 runs (5 to 16 atoms): 18 to 63 s each on 4 vCPUs (AMD EPYC).", "ωB97X-D3(BJ) relaxations of a cation, with its vibrations, and its single points in four functionals and with spin–orbit coupling, in PySCF, 2 runs (15 to 16 atoms): 828 to 3,205 s each on 8 vCPUs (AMD EPYC).", "ωB97X-D3(BJ) relaxations of an anion, with its vibrations, and its single points in four functionals and with spin–orbit coupling, in PySCF, 3 runs (15 to 16 atoms): 961 to 2,629 s each on 8 vCPUs (AMD EPYC).", "ωB97X-D3(BJ) relaxations of a cation, with a single point in ωB97M-V, in PySCF (16 atoms): 94 s on 8 vCPUs (AMD EPYC).", "search over shapes, conformers and spins, with the learned potential OrbMol-v2 (15 atoms): 36 s on 4 vCPUs (Intel Xeon).", "ωB97X-D3(BJ) relaxations of a neutral species, with its vibrations, and its single points in four functionals and with spin–orbit coupling, and its ions at that structure, its Hartree–Fock orbitals and its dipole in small fields, in PySCF, 3 runs (1 to 11 atoms): 14 to 667 s each on 4 vCPUs (AMD EPYC).", "ωB97X-D3(BJ) relaxations of a cation, with its vibrations, and its single points in four functionals and with spin–orbit coupling, in PySCF, 3 runs (1 to 11 atoms): 10 to 1,861 s each on 4 vCPUs (AMD EPYC, Intel Xeon).", "ωB97X-D3(BJ) relaxations of an anion, with its vibrations, and its single points in four functionals and with spin–orbit coupling, in PySCF, 2 runs (1 to 5 atoms): 13 to 554 s each on 4 vCPUs (AMD EPYC).", "ωB97X-D3(BJ) relaxations of an anion, in PySCF (11 atoms): 216 s on 4 vCPUs (AMD EPYC)."]}